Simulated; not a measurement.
{"formula": "Sr3Rh2Bi4", "space_group": "C2/m", "property": "electric field gradients and quadrupole couplings", "method": {"name": "r²SCAN+rVV10", "program": "dft", "known_error": "In our tests on 74 crystals, 83 quadrupole couplings of various elements lay typically 10% from the measured ones, and within 25% four times in five, though small ones can be far off."}, "notes": ["The gradients are for atoms at rest. Vzz is the tensor's principal value of largest size. A coupling is the size of eQVzz/h, for the isotope's tabulated quadrupole moment Q (Stone, IAEA, INDC(NDS)-0833, 2021, and for Bi arXiv:2503.19488). A site's number counts its element's sites in the structure's order. The gradients are calculated with harder PAW data than usual, which can change the gradients at elements other than Bi by about a tenth.", "Spin–orbit coupling is left out, which can move the gradients at and beside Bi. In our tests it moved some heavy elements' by next to nothing, and Bi's in Bi₂Se₃ by over half."], "caution": "Some of these results are doubtful; see the notes after them.", "structure": {"cell": {"a": 11.974, "b": 4.792, "c": 9.334, "beta": 105.17}, "sites": [["Sr", "2a", 0, 0, 0], ["Sr", "4i", 0.3785, 0, 0.307], ["Rh", "4i", 0.2973, 0, 0.6028], ["Bi", "4i", 0.0978, 0, 0.3868], ["Bi", "4i", 0.2941, 0, 0.9013]], "relaxed_in": "r²SCAN+rVV10", "starting_structure": "a calculated one from the Alexandria database"}, "values": {"sites": {"Sr1": {"Vzz_1e21_V_per_m2": 3.56, "asymmetry": 0.07, "isotope": "87Sr", "quadrupole_coupling_size_MHz": 26.2, "highest_NQR_line_MHz": 4.37}, "Sr2": {"Vzz_1e21_V_per_m2": 1.81, "asymmetry": 0.75, "isotope": "87Sr", "quadrupole_coupling_size_MHz": 13.4, "highest_NQR_line_MHz": 2.12}, "Rh": {"Vzz_1e21_V_per_m2": 2.59, "asymmetry": 0.38}, "Bi1": {"Vzz_1e21_V_per_m2": 44.1, "asymmetry": 0.17, "Vzz_axis": "at 74° to its shortest bond (to Rh)", "isotope": "209Bi", "quadrupole_coupling_size_MHz": 450, "highest_NQR_line_MHz": 74.8}, "Bi2": {"Vzz_1e21_V_per_m2": -73.6, "asymmetry": 0.57, "Vzz_axis": "at 65° to its shortest bond (to Rh)", "isotope": "209Bi", "quadrupole_coupling_size_MHz": 751, "highest_NQR_line_MHz": 122}}}, "ground_state": {"method": "r²SCAN+rVV10", "program": "dft", "energy_above_hull_meV_per_atom": 42, "magnetic_order": "none"}, "notes_on_the_results": {"notes": ["By Löwdin's projections, Bi1's p orbital along the axis of Vzz holds 1.07 electrons, and the two across it 1.19 each on average; Bi2's p orbital along the axis of Vzz holds 1.38 electrons, and the two across it 1.04 each on average. These counts move charge from anions to cations, so they compare only between sites with like neighbours, and to about 0.03 electron. In our tests such counts followed large changes of a gradient, but not always those of about 10%.", "At Sr1, Sr2 and Rh, a coarser mesh of k-points may change the gradient by up to a quarter, or by 0.04 × 10²¹ V/m² where it is small."]}, "run_times": {"this_property": ["r²SCAN+rVV10 single point with electric field gradients, 2 runs (9 atoms, 800 eV cutoff): 63 s (768 k-points) and 2.0 min (1,600 k-points) on 16 vCPUs (AMD EPYC).", "r²SCAN+rVV10 single point (9 atoms, 432 k-points): 23 s on 16 vCPUs (AMD EPYC).", "Together these used 56 vCPU-minutes."]}}